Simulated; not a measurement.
{"formula": "Mg2CoIrGe2", "space_group": "Ibam", "property": "plasma frequency and Fermi velocity", "method": {"name": "r²SCAN", "program": "The DFT code and BoltzTraP2 26.3.1", "known_error": "In our tests on 28 metals, its plasma frequencies missed the measured ones by 13% in the median and were mostly too high, most of all in the magnets Fe and FeSn, at 1.7 and 2.6 times the measured."}, "notes": ["BoltzTraP2 interpolated the bands from 3333 irreducible k-points. The sums over the Fermi surface are at 300 K, without spin–orbit coupling. The plasma frequency is Drude's, unscreened. All electrons are taken to have one mean free path λ, which isn't calculated. Correlations that make electrons heavier are left out.", "These are the figures of the magnetic order that is given, and can change much with that order.", "The remaining notes are on the crystal's structure and ground state.", "r²SCAN puts the magnetic metals Cr, Fe and Co too low in energy beside many of their compounds, so one that has been made can seem unstable, most of all where that element is among its competing phases.", "r²SCAN can give a metal moments that are too large, or that the real one lacks, and can choose the wrong order."], "caution": "The crystal's structure or ground state is in some doubt; see the notes after the results.", "structure": {"cell": {"a": 5.635, "b": 12.123, "c": 5.731}, "sites": [["Mg", "8j", 0.2465, 0.3425, 0], ["Co", "4a", 0, 0, 0.25], ["Ir", "4b", 0.5, 0, 0.25], ["Ge", "8j", 0.2309, 0.1152, 0]], "relaxed_in": "r²SCAN", "starting_structure": "a calculated one from the Alexandria database"}, "values": {"plasma_frequency_eV": 3.06, "rms_fermi_velocity_1e5_m_per_s": 3.64, "resistivity_times_mean_free_path_1e-16_ohm_m2": 20.6, "lowest_plasma_frequency_eV": 2.68, "highest_plasma_frequency_eV": 3.49, "resistivity_times_mean_free_path_along_best_axis_1e-16_ohm_m2": 15.8, "resistivity_times_mean_free_path_along_worst_axis_1e-16_ohm_m2": 25.7}, "ground_state": {"method": "r²SCAN", "program": "dft", "energy_above_hull_meV_per_atom": 46, "magnetic_order": "antiferromagnetic", "kind_of_order_is_decided_in_this_method": false}, "notes_on_the_results": {"notes": ["The plasma frequency is 3.49 eV along c, 2.96 along a and 2.68 along b, with a root mean square of 3.06. On their own k-mesh, these sums have 0.44 states per eV and atom at the Fermi level.", "The resistivity times λ is 15.8 × 10⁻¹⁶ Ω m² along c, 23.0 along a and 25.7 along b, with a harmonic mean of 20.6.", "The remaining notes are on the crystal's structure and ground state.", "The magnetic order is undecided, since the lowest states are too close to rank with confidence."]}, "run_times": {"this_property": ["r²SCAN single point with band energies, 18 runs (24 atoms, 240 k-points, spin-polarised): from 78 s (bands at 57 k-points) to 3.4 min (bands at 404 k-points) on 16 vCPUs (AMD EPYC), summing to 49 min.", "BoltzTraP2, band interpolation and Boltzmann transport, 4 runs (24 atoms, 18 bands): from 3 s (57 irreducible k-points) to 8 s (1,231 irreducible k-points) on 4 vCPUs (AMD EPYC), summing to 19 s.", "BoltzTraP2, band interpolation and Boltzmann transport (24 atoms, 18 bands, 3,333 irreducible k-points): 28 s on 32 vCPUs (AMD EPYC).", "Together these used 13 vCPU-hours."]}}